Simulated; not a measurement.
{"formula": "Tl2AlF5", "space_group": "Cmcm", "property": "band gap", "method": {"name": "HSE06, without phonons or spin–orbit coupling, but for the values that name the coupling", "program": "dft", "known_error": "In our tests on ten ionic halides to which it gave 4 to 6 eV, HSE06 was 1.1 to 2.6 eV narrower than the measured band gap."}, "notes": ["Whether the gap is direct is left open, since the calculated cell is nearly 2 copies of a smaller one, whose bands it folds together.", "The change that spin–orbit coupling makes to the gap is from HSE06 made self-consistent with it.", "In our tests on five halides of Tl or Pb, HSE06's gap with the coupling was 0.4 to 1.0 eV narrower than the measured one."], "structure": {"cell": {"a": 8.831, "b": 8.832, "c": 7.456}, "sites": [["Tl", "8g", 0.2494, 0.2521, 0.25], ["Al", "4a", 0, 0, 0], ["F", "4c", 0, 0.0043, 0.25], ["F", "8e", 0.203, 0, 0], ["F", "8f", 0, 0.203, 0.5049]], "relaxed_in": "r²SCAN", "starting_structure": "a calculated one from the Materials Project"}, "values": {"band_gap_eV": 4.91, "gap_type": null, "least_direct_gap_eV": null, "band_gap_with_spin_orbit_eV": 4.78}, "ground_state": {"method": "r²SCAN", "program": "dft", "energy_above_hull_meV_per_atom": 12, "band_gap_eV": 4.25, "band_gap_with_spin_orbit_eV": 4.11, "magnetic_order": "none"}, "notes_on_the_results": {"notes": ["The remaining notes are on the crystal's structure and ground state.", "The crystal's structure is within 0.1 Å of space group P4/mmm."]}, "run_times": {"this_property": ["HSE06 single point with band energies, 2 runs (16 atoms, 3×3×3 k-mesh): 23 s (bands at 1 k-point) and 25 s (bands at 4 k-points) on 16 vCPUs (AMD EPYC).", "HSE06+SOC single point with band energies (16 atoms, 3×3×3 k-mesh, bands at 1 k-point): 90 s on 32 vCPUs (AMD EPYC).", "Together these used 61 vCPU-minutes."]}}